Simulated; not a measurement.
{"formula": "Rb2NaFeF6", "space_group": "Fm-3m", "property": "phonon spectrum", "method": {"name": "harmonic phonons by finite displacements in r²SCAN+U", "program": "The DFT code for the forces and phonopy 4.13 for the interpolation, with our own scripts for the force constants and sums", "known_error": "In our tests of r²SCAN on magnetic insulators, mostly with a U, the highest optical frequency at Γ, without any longitudinal shift, was typically 1% from the measured one and at worst 35% (17 crystals), and the entropy, which lacks the spins' part, up to 22% too low (4)."}, "notes": ["The force constants are from frozen waves at 4 distinct wavevectors, on a superlattice that is at least 11 Å across.", "Its magnetic state has less symmetry than its space group, as has any distortion that comes with it, which can split modes, and where it makes two kinds of one named point, the softer is listed.", "The LO–TO splitting is from Born charges and ε∞ found by perturbation theory with PBEsol+U, on the crystal as relaxed in PBEsol+U, with a U of 3.5 eV on Fe, so the longitudinal modes and the highest frequency are less sure than the rest.", "The optical frequencies at Γ are without the shift of the longitudinal modes.", "The sums over the modes are given whether or not the crystal survives to each temperature, and leave out anharmonicity, thermal expansion and the spins' part.", "An instability between the calculated wavevectors could be missed, as could a weak one to a uniform strain.", "The Debye temperature is that of a Debye spectrum with the same mean frequency, and can lie far from the usual one, which rests on the sound waves.", "The dispersion's lines are in the reciprocal axes of the conventional cell, and run from Γ up to the wave that doubles the primitive cell. A point with * is interpolated, which is least sure for the lowest branches, and can make a real mode imaginary. At ζ = 0 the longitudinal modes have their shift for that direction. The moments make some equivalent directions unlike. Each line is only one of those, and its indices don't say which.", "The remaining notes are on the crystal's structure and ground state.", "In our tests on five chlorides and bromides, the gap in r²SCAN with a U was up to 1.5 eV too narrow. We have tested no fluoride, whose gap may be several eV too narrow.", "r²SCAN+U can choose the wrong magnetic order, or give one to a crystal that really has none."], "structure": {"cell": {"a": 8.444}, "sites": [["Rb", "8c", 0.25, 0.25, 0.25], ["Na", "4a", 0, 0, 0], ["Fe", "4b", 0.5, 0.5, 0.5], ["F", "24e", 0.2694, 0, 0]], "relaxed_in": "r²SCAN+U (U = 2.5 eV on Fe)", "starting_structure": "a measured one from the Crystallography Open Database"}, "values": {"has_imaginary_modes": false, "highest_frequency_cm-1": 531, "optical_frequencies_at_gamma_cm-1": [90, 90, 90, 92, 92, 92, 110, 110, 110, 168, 168, 168, 213, 213, 213, 254, 254, 254, 274, 274, 274, 370, 370, 463, 463, 463, 523], "highest_longitudinal_frequency_at_gamma_cm-1": 530, "frequencies_at_zone_boundary_cm-1": {"L": [68, 68, 79, 79, 87, 93, 106, 114, 114, 118, 118, 140, 159, 182, 182, 211, 213, 213, 245, 245, 263, 263, 284, 293, 386, 386, 450, 450, 521, 531], "X": [76, 76, 77, 82, 82, 93, 101, 101, 110, 130, 130, 130, 175, 175, 176, 198, 208, 208, 235, 235, 274, 282, 282, 315, 369, 427, 464, 464, 481, 516]}, "dispersion_cm-1": {"(ζ, 0, 0)": {"ζ = 0": [0, 0, 0, 90, 90, 90, 92, 92, 92, 110, 110, 130, 168, 168, 168, 213, 213, 251, 254, 254, 254, 274, 274, 290, 370, 370, 463, 463, 523, 530], "ζ = 1/2*": [48, 48, 80, 85, 89, 89, 91, 105, 105, 111, 111, 145, 172, 172, 172, 210, 210, 215, 244, 244, 264, 279, 279, 299, 370, 395, 464, 464, 510, 522], "ζ = 1": [76, 76, 77, 82, 82, 93, 101, 101, 110, 130, 130, 130, 175, 175, 176, 198, 208, 208, 235, 235, 274, 282, 282, 315, 369, 427, 464, 464, 481, 516]}, "(ζ, ζ, 0)": {"ζ = 0": [0, 0, 0, 90, 90, 90, 92, 92, 92, 110, 110, 130, 168, 168, 168, 213, 213, 251, 254, 254, 254, 274, 274, 290, 370, 370, 463, 463, 523, 530], "ζ = 1/2*": [63, 65, 81, 84, 90, 93, 108, 108, 109, 115, 121, 135, 166, 174, 180, 208, 214, 215, 245, 249, 255, 263, 294, 296, 384, 386, 450, 468, 516, 521], "ζ = 1": [76, 76, 77, 82, 82, 93, 101, 101, 110, 130, 130, 130, 175, 175, 176, 198, 208, 208, 235, 235, 274, 282, 282, 315, 369, 427, 464, 464, 481, 516]}, "(ζ, ζ, ζ)": {"ζ = 0": [0, 0, 0, 90, 90, 90, 92, 92, 92, 110, 110, 130, 168, 168, 168, 213, 213, 251, 254, 254, 254, 274, 274, 290, 370, 370, 463, 463, 523, 530], "ζ = 1/4*": [43, 43, 72, 88, 88, 89, 97, 101, 101, 114, 114, 127, 164, 175, 175, 214, 214, 230, 249, 249, 269, 269, 272, 292, 378, 378, 457, 457, 522, 531], "ζ = 1/2": [68, 68, 79, 79, 87, 93, 106, 114, 114, 118, 118, 140, 159, 182, 182, 211, 213, 213, 245, 245, 263, 263, 284, 293, 386, 386, 450, 450, 521, 531]}}, "density_of_states": {"bin_width_cm-1": 40, "percent_of_modes": [0, 9, 25, 6, 10, 11, 12, 6, 0, 6, 1, 7, 4, 2]}, "mean_frequency_cm-1": 222, "mean_frequency_by_element_cm-1": {"Rb": 88, "Na": 215, "Fe": 284, "F": 257}, "debye_temperature_of_the_mean_frequency_K": 425, "widest_gap_cm-1": 54, "branch_groups": [{"branches": 12, "range_cm-1": [0, 146], "kinetic_energy_percent": {"Rb": 49, "F": 40}}, {"branches": 3, "range_cm-1": [159, 182], "kinetic_energy_percent": {"F": 97}}, {"branches": 9, "range_cm-1": [198, 315], "kinetic_energy_percent": {"F": 59, "Na": 30, "Fe": 10}}, {"branches": 2, "range_cm-1": [369, 427], "kinetic_energy_percent": {"F": 98}}, {"branches": 4, "range_cm-1": [450, 531], "kinetic_energy_percent": {"F": 74, "Fe": 25}}], "zero_point_energy_meV_per_atom": 41.2, "vibrational_free_energy_meV_per_atom": {"50 K": 41, "100 K": 37, "200 K": 21, "298 K": -5, "600 K": -126, "1000 K": -344}, "vibrational_entropy_J_per_K_mol_atoms": {"50 K": 3.0, "100 K": 9.7, "200 K": 21.2, "298 K": 29.6, "600 K": 45.9, "1000 K": 58.4}, "isochoric_heat_capacity_J_per_K_mol_atoms": {"50 K": 6.3, "100 K": 13.2, "200 K": 19.7, "298 K": 22.2, "600 K": 24.2, "1000 K": 24.7}, "isochoric_specific_heat_at_298_K_J_per_g_K": 0.609, "mean_on_site_force_constant_N_per_m": {"Rb": 43, "Na": 66, "Fe": 344, "F": 94}, "rms_displacement_along_one_axis_at_298_K_Å": {"Rb": 0.118, "Na": 0.102, "Fe": 0.084, "F": 0.125}, "rms_displacement_along_one_axis_at_0_K_Å": {"Rb": 0.049, "Na": 0.061, "Fe": 0.041, "F": 0.069}}, "ground_state": {"method": "r²SCAN+U", "program": "dft", "energy_above_hull_meV_per_atom": 0, "magnetic_order": "antiferromagnetic"}, "notes_on_the_results": {"notes": ["The zone's boundary is listed only where a wave doubles the cell. The softest mode there has 70% of its kinetic energy on Rb, 19% on F and 11% on Fe, and moves the atoms mostly across the wavevector. Rb moves furthest.", "The forces are those of its calculated antiferromagnetic order at 0 K."]}, "run_times": {"this_property": ["r²SCAN+U single point (20 atoms, 32 k-points, spin-polarised): 19 s on 4 vCPUs (AMD EPYC).", "r²SCAN+U single point, 29 runs (spin-polarised): from 8 s (20 atoms, 32 k-points) to 20 s (40 atoms, 16 k-points) on 16 vCPUs (AMD EPYC), summing to 6.8 min.", "PBEsol+U single point, 2 runs (20 atoms, spin-polarised): 8 s (36 k-points) and 42 s (150 k-points) on 4 vCPUs.", "PBEsol+U relaxation (20 atoms, 36 k-points, spin-polarised, 5 steps): 20 s on 4 vCPUs (AMD EPYC).", "PBEsol+U single point with band energies, 2 runs (20 atoms, 150 k-points, spin-polarised): 15 s (bands at 21 k-points) and 17 s (bands at 65 k-points) on 16 vCPUs (AMD EPYC).", "PBEsol+U DFPT permittivity and Born charges with their ground state (20 atoms, 36 k-points, further k-points of its own for the field's response, spin-polarised): 27 s on 16 vCPUs (AMD EPYC).", "phonopy, phonon spectrum and thermal properties from given force constants (10 atoms): 3 s on 4 vCPUs (AMD EPYC).", "phonopy, phonon density of states from given force constants (10 atoms): 2 s on 4 vCPUs (AMD EPYC).", "phonopy, phonon dispersion from given force constants (10 atoms): 2 s on 4 vCPUs (AMD EPYC).", "Together these used 2.2 vCPU-hours."]}}